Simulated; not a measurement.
{"formula": "Li2ReO3", "space_group": "R-3c", "property": "Bader charges", "method": {"name": "r²SCAN, with Bader's analysis of the density", "program": "our DFT code", "known_error": "In our tests on over 100 crystals, our DFT code's and VASP's mean charges of an element differed by 0.01 e in the median, and by about 0.3 e at most, in perchlorates, where our DFT code's match a calculation with all the electrons."}, "notes": ["A Bader charge is not an oxidation state: in a salt it's usually smaller, and in an alloy it also counts how the atoms share the space.", "Our own script averages the atoms' charges, and gives any maximum of the density on a bond between two like atoms of a non-metal or metalloid to those atoms.", "The values leave out spin–orbit coupling.", "The remaining notes are on the crystal's structure and ground state.", "A measured crystal that otherwise matches it is reported with a distortion to a lower symmetry, which the calculated one lacks.", "A real form can lie above another if it is made at high pressure or temperature. DFT can also misrank two forms, as r²SCAN puts rutile above anatase, and hcp Co above bcc.", "With spin–orbit coupling a gap in r²SCAN is usually too narrow, so it needn't be nearer the real one than the gap without.", "The magnetic orders were compared without spin–orbit coupling, which is strong on Re, and can change which is lowest.", "r²SCAN can choose the wrong magnetic order, or give one to a crystal that really has none."], "caution": "The crystal's structure or ground state is in some doubt; see the notes after the results.", "values": {"mean_charges_e": {"Li": 0.89, "Re": 2.17, "O": -1.32}, "mean_basin_volumes_Å3": {"Li": 2.7, "Re": 11.5, "O": 11.9}}, "structure": {"cell": {"a": 4.959, "c": 14.816}, "sites": [["Li", "12c", 0, 0, 0.1756], ["Re", "6b", 0, 0, 0], ["O", "18e", 0.3515, 0, 0.25]], "relaxed_in": "r²SCAN", "starting_structure": "a measured one from the Crystallography Open Database"}, "ground_state": {"method": "r²SCAN", "program": "our DFT code", "energy_above_hull_meV_per_atom": 123, "magnetic_order": "antiferromagnetic"}, "notes_on_the_results": {"notes": ["The remaining notes are on the crystal's structure and ground state.", "The crystal's relaxation began in space group R3c with 12 atoms in the primitive cell, and ended within 0.03 Å of the higher symmetry of space group R-3c.", "Another structure of this formula, one built by analogy with a form of Li₂MnO₃, in space group C2/m, lies 96 meV per atom below the crystal.", "Without a U, the gap in r²SCAN of a compound with moments on an open d shell can be several times too narrow."]}, "run_times": {"this_property": ["Our DFT code, r²SCAN single point with Bader charges (12 atoms, 432 k-points, spin-polarised): 11 s on 16 vCPUs (AMD EPYC)."]}}